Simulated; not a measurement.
{"formula": "Pt8Ga3Ge", "space_group": "Pm", "property": "Bader charges", "method": {"name": "r²SCAN, with Bader's analysis of the density", "program": "our DFT code", "known_error": "In our tests on over 100 crystals, our DFT code's and VASP's mean charges of an element differed by 0.01 e in the median, and by about 0.3 e at most, in perchlorates, where our DFT code's match a calculation with all the electrons."}, "notes": ["Sites are numbered by element in the order of the structure's list, and are given only where an element's atoms differ by 0.05 e or more.", "A Bader charge is not an oxidation state: in a salt it's usually smaller, and in an alloy it also counts how the atoms share the space.", "Our own script averages the atoms' charges, and gives any maximum of the density on a bond between two like atoms of a non-metal or metalloid to those atoms.", "Electrons between the atoms, as in an electride, count as an atom's unless the density has a maximum there.", "The values leave out spin–orbit coupling."], "structure": {"cell": {"a": 5.608, "b": 4.052, "c": 7.931, "beta": 90.56}, "sites": [["Pt", "1a", 0, 0, 0], ["Pt", "1a", 0.1042, 0, 0.3778], ["Pt", "1a", 0.4926, 0, 0.1145], ["Pt", "1a", 0.6124, 0, 0.7403], ["Pt", "1b", 0.3095, 0.5, 0.8819], ["Pt", "1b", 0.4042, 0.5, 0.5116], ["Pt", "1b", 0.7972, 0.5, 0.2365], ["Pt", "1b", 0.9056, 0.5, 0.6105], ["Ga", "1a", 0.166, 0, 0.6959], ["Ga", "1a", 0.6568, 0, 0.418], ["Ga", "1b", 0.2475, 0.5, 0.2042], ["Ge", "1b", 0.7508, 0.5, 0.9171]], "relaxed_in": "r²SCAN", "starting_structure": "a calculated one from the Materials Project"}, "values": {"mean_charges_e": {"Pt": -0.46, "Ga": 0.94, "Ge": 0.83}, "charges_of_unlike_sites_e": {"Pt1": -0.4, "Pt2": -0.51, "Pt3": -0.43, "Pt4": -0.47, "Pt5": -0.48, "Pt6": -0.46, "Pt7": -0.49, "Pt8": -0.42}, "mean_basin_volumes_Å3": {"Pt": 17.4, "Ga": 10.0, "Ge": 11.1}}, "ground_state": {"method": "r²SCAN", "program": "our DFT code", "energy_above_hull_meV_per_atom": 28, "magnetic_order": "none"}, "run_times": {"this_property": ["Our DFT code, r²SCAN single point with Bader charges (12 atoms, 500 k-points): 24 s on 16 vCPUs (AMD EPYC)."]}}